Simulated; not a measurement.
{"formula": "C32H32N6O2", "space_group": "P-1", "property": "effective masses", "method": {"name": "r²SCAN+rVV10 without spin–orbit coupling or phonons, as the bare bands' conductivity masses, averaged over each edge's carriers at 300 K", "program": "The DFT code and BoltzTraP2 26.3.1"}, "notes": ["A carrier's mass is the harmonic mean over directions.", "The distance to the next band is the least at one k-point, among the states within 0.1 eV of the edge.", "A density-of-states mass gives the effective density of states at 300 K, and can lie under the conductivity mass where a band isn't parabolic.", "Values are capped at 50 mₑ. A heavier mass is only rough, and the interpolation's noise can make it far too light.", "Coordinates of k are in the reciprocal axes of the conventional cell.", "The remaining notes are on the crystal's structure and ground state.", "In a crystal of molecules, the gap in r²SCAN+rVV10 was typically 35 to 45% narrower than by G₀W₀ in our tests."], "caution": "The crystal's structure or ground state is in some doubt; see the notes after the results.", "structure": {"cell": {"a": 8.166, "b": 9.196, "c": 9.521, "alpha": 89.04, "beta": 69.04, "gamma": 80.92}, "sites": [["C", "2i", -0.0372, 0.238, 0.1754], ["C", "2i", -0.0172, 0.1499, 0.4673], ["C", "2i", -0.032, 0.306, 0.4189], ["C", "2i", 0.0895, 0.1679, 1.0271], ["C", "2i", 0.1658, 0.9194, 0.4756], ["C", "2i", 0.1516, 0.0679, 0.4424], ["C", "2i", 0.0948, 0.4485, 0.1986], ["C", "2i", 0.1781, 0.1604, 0.7701], ["C", "2i", 0.2239, 0.0513, 0.0227], ["C", "2i", 0.2567, 0.4904, 0.2182], ["C", "2i", 0.3153, 0.0447, 0.7543], ["C", "2i", 0.3142, 0.6223, 0.1626], ["C", "2i", 0.3383, 0.9886, 0.8841], ["C", "2i", 0.4452, 0.4402, 0.7482], ["C", "2i", 0.4659, 0.6565, 0.1786], ["C", "2i", 0.5125, 0.5677, 0.6952], ["H", "2i", 0.1001, 0.8476, 0.7548], ["H", "2i", -0.0187, 0.5382, 0.2484], ["H", "2i", 0.142, 0.6833, 0.8448], ["H", "2i", 0.036, 0.3711, 0.4692], ["H", "2i", 0.1728, 0.6409, 0.5428], ["H", "2i", 0.1566, 0.2066, 0.6712], ["H", "2i", 0.1176, 0.447, 0.078], ["H", "2i", 0.2969, 0.8574, 0.4575], ["H", "2i", 0.2383, 0.6946, 0.1085], ["H", "2i", 0.2363, 1.0126, 0.1274], ["H", "2i", 0.2895, 0.2273, 0.3516], ["H", "2i", 0.3267, 0.4167, 0.7327], ["H", "2i", 0.4032, 0, 0.644], ["H", "2i", 0.4489, 0.6467, 0.6367], ["H", "2i", 0.4451, 0.8984, 0.8754], ["H", "2i", 0.5147, 0.7576, 0.1358], ["O", "2i", 0.3027, 0.1272, 0.3933], ["N", "2i", 0.0669, 0.222, 0.9031], ["N", "2i", 0.0559, 0.3062, 0.2552], ["N", "2i", 0.3424, 0.3976, 0.2878]], "relaxed_in": "r²SCAN+rVV10", "starting_structure": "a measured one from the Crystallography Open Database"}, "values": {"electron_mass_mₑ": 13, "electron_masses_by_direction_mₑ": {"at 6° from c": 6.5, "at 10° from [1−10]": 16, "at 21° from [110]": "over 50"}, "electron_density_of_states_mass_mₑ": 10, "effective_density_of_conduction_states_at_300_K_per_cm3": 8.5e+20, "conduction_bottom_at": "zone-boundary point k = (0, 0.5, −0.5)", "distance_to_the_next_conduction_band_eV": 0.0, "hole_mass_mₑ": "over 50", "hole_masses_by_direction_mₑ": {"along b": 21, "at 10° from the normal to the bc plane": "over 50", "at 10° from c": "over 50"}, "hole_density_of_states_mass_mₑ": 14, "effective_density_of_valence_states_at_300_K_per_cm3": 1.4e+21, "valence_top_at": "zone-boundary point k = (0.5, 0.5, 0.5)", "distance_to_the_next_valence_band_eV": 0.57}, "ground_state": {"method": "r²SCAN+rVV10", "program": "dft", "energy_above_hull_meV_per_atom": 197, "magnetic_order": "none"}, "notes_on_the_results": {"notes": ["Electrons, whose edge lies at the zone-boundary point k = (0, 0.5, −0.5): 6.48 mₑ at 6° from c, 15.7 at 10° from [1−10] and 91 at 21° from [110], with a harmonic mean of 13.1. Their density-of-states mass, with all bands and valleys, is 10.5 mₑ. At the edge's own wavevector, the next band lies 0.21 eV higher. Among the states within 0.1 eV of the edge, that vertical distance falls to zero.", "Holes, whose edge lies at the zone-boundary point k = (0.5, 0.5, 0.5): 21.1 mₑ along b, 230 at 10° from the normal to the bc plane and 360 at 10° from c, with a harmonic mean of 55. Their density-of-states mass, with all bands and valleys, is 14.5 mₑ. At the edge's own wavevector, the next band lies 0.66 eV lower. Among the states within 0.1 eV of the edge, that vertical distance falls to about 0.57 eV.", "The remaining notes are on the crystal's structure and ground state.", "The crystal's relaxation moved far from the starting structure.", "Its volume ends 5% smaller than in the measured structure from which it began. The calculation leaves out thermal and zero-point expansion."], "on_the_method": {"known_error": "We have no test on crystals of molecules or on bands as narrow as its electrons' and holes', whose masses depend strongly on the functional, and whose real carriers often hop as small polarons."}}, "run_times": {"this_property": ["r²SCAN+rVV10 single point with band energies, 5 runs (72 atoms, 18 k-points): from 26 s (bands at 50 k-points) to 1.8 min (bands at 320 k-points) on 16 vCPUs (Intel Xeon), summing to 5.4 min.", "BoltzTraP2, band interpolation and Boltzmann transport (72 atoms, 6 bands, 355 irreducible k-points): 4 s on 4 vCPUs (Intel Xeon).", "Together these used 87 vCPU-minutes."]}}